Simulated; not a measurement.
{"formula": "InGaN2", "space_group": "Pmc2_1", "property": "point defect", "of": {"defect": "interstitial N"}, "method": {"name": "HSE06 supercell at one k-point, with the atoms held where r²SCAN left them after a search in PBEsol, and corrected for its size", "program": "VASP 6.6.1, with our DFT code for the band gap and the permittivities, and pydefect 0.10.1 for the correction", "known_error": "This sort of defect wasn't checked systematically, but donors' levels deeper than 0.1 eV were 0.3 eV from measured ones on average, and anion vacancies' 0.5 eV."}, "notes": ["Charges from +3 to −3 were calculated, in a supercell of 64 atoms whose images lie 10.4 Å apart. There, at one mean-value k-point, away from Γ, VASP relaxed 24 defect structures with PBEsol, and then, with r²SCAN, the best at each charge that the defect held. A relaxation stops, often at its first step in the second functional, once it is predicted to gain under 4 meV more in the first or 8 meV in the second, and that gain is counted. One that runs out of steps may have up to 50 meV left. The size correction (after Kumagai and Oba) uses a static permittivity of 11.2 to 12.4 by axis.", "Each charge's spin was chosen in PBEsol, at a k-point that splits degenerate levels, so a higher one may be the true one. Only its likeliest places were calculated, so a lower one may have been missed. Only the nearest neighbours are listed, so longer bonds may be left out."], "caution": "Some of these results are doubtful; see the notes after them.", "structure": {"cell": {"a": 3.344, "b": 5.855, "c": 5.452}, "sites": [["In", "2a", 0, 0.1736, 0], ["Ga", "2b", 0.5, 0.3394, 0.499], ["N", "2a", 0, 0.1838, 0.6014], ["N", "2b", 0.5, 0.3573, 0.1423]], "relaxed_in": "r²SCAN", "starting_structure": "an ordered model of a disordered alloy, made by putting other elements into a structure from the Materials Project or the Crystallography Open Database and relaxing it with the learned potential PET-OMat"}, "values": {"host_band_gap_eV": 1.59, "stable_charges": [2, 1, 0], "transition_levels": [{"charges": "+2/+1", "above_valence_band_eV": 0.57, "below_conduction_band_eV": 1.01}, {"charges": "+1/0", "above_valence_band_eV": 1.44, "below_conduction_band_eV": 0.15}]}, "ground_state": {"method": "r²SCAN", "program": "our DFT code", "energy_above_hull_meV_per_atom": 33, "magnetic_order": "none"}, "notes_on_the_results": {"notes": ["VASP then ran HSE06 on four of the defect's structures and on the perfect cell, with the atoms held. Those are the states that were stable in r²SCAN or might become so, and the hybrid hasn't tested any other charge. The valence-band top is the perfect cell's highest level, moved by r²SCAN's step from its k-point to the true top, and the gap of 1.6 eV is HSE06's by our DFT code.", "As the Fermi level rises through the gap, the defect's charge goes from +2 to +1, then 0. (+2/+1) lies 0.57 eV above the valence-band top and 1.01 eV below the conduction-band bottom. (+1/0) lies 1.44 eV above the valence-band top and 0.15 eV below the conduction-band bottom. No negative state was found to be stable in the gap.", "Counting from the valence-band top, the study from r²SCAN's energies, in the same gap, has (+2/+1) at 0.50 eV; (+1/0) at 1.44 eV.", "At a charge of 0, with one unpaired electron and 87% of the atoms' spin on two N, it has 1 N at 1.42 Å, and one N atom has moved 0.8 Å away from it. At a charge of +1, with two unpaired electrons and 80% of the atoms' spin on two N, it has 1 N at 1.31 Å, and one N atom has moved 0.7 Å away from it. At a charge of +2, with one unpaired electron and 76% of the atoms' spin on two N, it has 1 N at 1.20 Å.", "At a charge of +2, HSE06 leaves a force of 2.2 eV/Å, net of any in the perfect cell, on an atom, so that state might gain up to some tenths of an eV by relaxing.", "The remaining notes are on the crystal's structure and ground state.", "At its size, the gap in r²SCAN is typically 20 to 40% too narrow, by our tests, and can be under half the real one."]}, "run_times": {"this_property": ["Our DFT code, r²SCAN single point (8 atoms, 90 k-points): 5 s on 4 vCPUs (AMD EPYC).", "Our DFT code, HSE06 single point (8 atoms, 160 k-points): 19 s on 16 vCPUs (AMD EPYC).", "Our DFT code, r²SCAN single point with band energies (8 atoms, 250 k-points, bands at 4 k-points): 8 s on 4 vCPUs (AMD EPYC).", "Our DFT code, r²SCAN DFPT Γ-point phonons, permittivity and Born charges with their ground state (8 atoms, 224 k-points, further k-points of its own for the field's response): 33 s on 16 vCPUs (AMD EPYC).", "pydefect, finite-size charge corrections, 31 runs: 2 to 5 s each on 4 vCPUs (AMD EPYC), summing to 89 s.", "Its runs, timed or not, include those on the perfect crystal, and the semilocal search for the defect's structures."]}}